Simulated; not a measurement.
{"formula": "LiSrCeS3", "space_group": "Pnma", "property": "effective masses", "method": {"name": "r²SCAN without spin–orbit coupling or phonons, as the bare bands' conductivity masses, averaged over each edge's carriers at 300 K", "program": "The DFT code and BoltzTraP2 26.3.1"}, "notes": ["A carrier's mass is the harmonic mean over directions.", "The distance to the next band is the least at one k-point, among the states within 0.1 eV of the edge.", "The masses are averaged over magnetic domains.", "The moments are held in their order, which a real crystal may have lost at 300 K. Another order, even of nearly the same energy, can halve or double a heavy mass.", "Values are capped at 50 mₑ. A heavier mass is only rough, and the interpolation's noise can make it far too light.", "The remaining notes are on the crystal's structure and ground state.", "r²SCAN leaves the 4f electron of trivalent Ce at the Fermi level, which can make an insulator a metal. A partly filled 4f shell has several states in r²SCAN, and a calculation can end in one that is up to 0.1 eV per atom above the lowest.", "r²SCAN can choose the wrong magnetic order, or give one to a crystal that really has none."], "caution": "Some of these results are doubtful; see the notes after them.", "values": {"electron_mass_mₑ": 3.5, "electron_masses_by_direction_mₑ": {"along a": 3.3, "along c": 3.4, "along b": 3.6}, "electron_density_of_states_mass_mₑ": 2.3, "effective_density_of_conduction_states_at_300_K_per_cm3": 8.6e+19, "distance_to_the_next_conduction_band_of_its_spin_eV": 0.0, "hole_mass_mₑ": "over 50", "hole_masses_by_direction_mₑ": {"along b": "over 50", "along a": "over 50", "along c": "over 50"}, "hole_density_of_states_mass_mₑ": 31, "effective_density_of_valence_states_at_300_K_per_cm3": 4.3e+21, "distance_to_the_next_valence_band_of_its_spin_eV": 0.0}, "structure": {"cell": {"a": 11.224, "b": 4.186, "c": 11.498}, "sites": [["Li", "4c", 0.249, 0.25, 0.2114], ["Sr", "4c", 0.3211, 0.25, 0.4936], ["Ce", "4c", 0.4927, 0.25, 0.819], ["S", "4c", 0.0497, 0.25, 0.1448], ["S", "4c", 0.2263, 0.25, 0.8029], ["S", "4c", 0.3853, 0.25, 0.0566]], "relaxed_in": "r²SCAN", "starting_structure": "a calculated one from the Open Quantum Materials Database"}, "ground_state": {"method": "r²SCAN", "program": "dft", "energy_above_hull_meV_per_atom": 0, "magnetic_order": "antiferromagnetic", "kind_of_order_is_decided_in_this_method": false}, "notes_on_the_results": {"notes": ["Holes: 250 mₑ along b, 920 along a and 1100 along c, with a harmonic mean of 500. Their density-of-states mass, with all bands and valleys, is 30.6 mₑ. At the edge's own wavevector, the next band of its spin lies 0.01 eV lower. Among the states within 0.1 eV of the edge, that vertical distance falls to zero.", "The gap of these bands, 0.86 eV, is well under HSE06's, 2.72, so their edges may be other states than the real ones, or have other shapes.", "The conduction band may be cerium's 4f, which r²SCAN misplaces.", "The magnetic cell is twice as large as the crystal's primitive cell. That folds the bands, so the next band can be the same one, brought from another wavevector.", "The remaining notes are on the crystal's structure and ground state.", "The magnetic order is undecided, since the states that were compared may fill their orbitals differently.", "Beside the open 4f shell of trivalent Ce, the gap in r²SCAN usually opens at the 4f levels, and one of this size was typically a third of HSE06's in our tests."], "on_the_method": {"known_error": "We have no test on magnets or on bands as narrow as its electrons' and holes', whose masses depend strongly on the functional, and whose real carriers often hop as small polarons."}}, "run_times": {"this_property": ["r²SCAN single point with band energies, 8 runs (48 atoms, 48 k-points, spin-polarised): from 1.9 min (bands at 28 k-points) to 4.5 min (bands at 160 k-points) on 16 vCPUs, summing to 26 min.", "BoltzTraP2, band interpolation and Boltzmann transport (48 atoms, 36 bands, 303 irreducible k-points): 6 s on 4 vCPUs (AMD EPYC).", "Together these used 6.8 vCPU-hours."]}}